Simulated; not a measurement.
{"formula": "Y2TiSnO7", "space_group": "Imma", "property": "refractive index and optical absorption", "method": {"name": "r²SCAN by independent particles, moved to HSE06's gap, without excitons, local fields, phonons or spin–orbit coupling", "program": "dft", "known_error": "In our tests on 54 crystals with direct gaps over 1.2 eV, it missed the refractive index measured below the gap by 3% on average, while Abbe numbers were about a quarter too high, and absorption near the edge was often only half the measured."}, "notes": ["The onsets share the error of HSE06's gap. In our tests on 35 oxides of early transition metals to which it gave over 4 eV, HSE06's gap was always wider than the measured one, mostly an edge of absorption, by 1.0 eV on average.", "Coordinates of k are in the reciprocal axes of the conventional cell.", "The remaining notes are on the crystal's structure and ground state.", "In a wide-gap oxide of Ti, V, Nb, Ta, Mo or W, the gap in r²SCAN is typically 0 to 15% below the measured edge of absorption, by our tests."], "structure": {"cell": {"a": 7.226, "b": 7.263, "c": 10.255}, "sites": [["Y", "4a", 0, 0, 0], ["Y", "4c", 0.25, 0.25, 0.25], ["Ti", "4b", 0, 0, 0.5], ["Sn", "4d", 0.25, 0.25, 0.75], ["O", "4e", 0, 0.25, 0.1265], ["O", "4e", 0, 0.25, 0.4303], ["O", "4e", 0, 0.25, 0.8435], ["O", "16j", 0.2039, 0.0354, 0.6246]], "relaxed_in": "r²SCAN", "starting_structure": "a calculated one from the Materials Project"}, "values": {"refractive_index_at_long_wavelengths": 2.04, "electronic_permittivity": 4.15, "refractive_index_at_589_nm": 2.08, "refractive_index_at_589_nm_by_polarisation": {"along a": 2.07, "along b": 2.11, "along c": 2.07}, "birefringence_at_long_wavelengths": 0.029, "birefringence_at_589_nm": 0.035, "abbe_number": 33, "onset_of_direct_absorption_at_1_per_μm_eV": 4.89, "onset_above_band_gap_eV": 0.28, "onset_of_direct_absorption_at_10_per_μm_eV": 5.1, "direct_absorption_at_589_nm_per_μm": 0, "efficiency_of_an_ideal_solar_cell_0.5_μm_thick_by_direct_absorption_percent": 0.0}, "ground_state": {"method": "r²SCAN", "program": "dft", "energy_above_hull_meV_per_atom": 10, "magnetic_order": "none"}, "notes_on_the_results": {"notes": ["Every transition is moved up by 1.26 eV, which makes the least direct gap 4.83 eV, as in HSE06. The band gap in HSE06 is 4.62 eV, and without phonons nothing is absorbed between the two.", "The transition across r²SCAN's least direct gap, at a point near k = (0, 0, 0.45), is forbidden or nearly so: its Kane energy 2|p|²/m is under 0.01 eV. The first transition at that point whose mean Kane energy is 1 eV or more lies 1.46 eV higher.", "Some polarisation reaches 1 per μm at 4.87 eV, and at 4.98 eV all of them do, a spread of 0.11 eV. By axis, it is first reached at 4.98 eV along a, 4.87 eV along b and 4.93 eV along c.", "Up to 12 eV, the mean ε₂, smoothed, has peaks of 3.5 at 6.3 eV and 5.9 at 8.9 eV."]}, "run_times": {"this_property": ["HSE06 single point with band energies (22 atoms, 3×3×3 k-mesh, bands at 7 k-points): 32 s on 16 vCPUs (AMD EPYC).", "r²SCAN single point with independent-particle optics, 2 runs (22 atoms, 72 k-points): 17 s (1 k-point for the optics, 67 empty bands) and 7.5 min (91 empty bands) on 4 vCPUs (AMD EPYC).", "Together these used 39 vCPU-minutes."]}}